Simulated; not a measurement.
{"formula": "CuSe", "space_group": "P6_3/mmc", "property": "relaxed structure and ground state", "method": {"name": "optB86b-vdW", "program": "VASP 6.6.1", "in_general": "The crystal is relaxed with density functional theory in VASP, a plane-wave PAW code, using optB86b-vdW, a nonlocal van der Waals functional, with spin. DFT starts from a learned potential's guess (PET-MAD or PET-OMat) where that lies near the starting structure, and from the starting structure too where the guess goes far. A few collinear magnetic orders are tried wherever a moment survives, and the relaxation keeps the starting symmetry unless such an order lowers it. All this is at 0 K, for perfectly ordered crystals, without zero-point energy, spin–orbit coupling or a Hubbard U. VASP gives the energies, forces and stresses, and our own optimiser moves the atoms and the cell, with the stress corrected for the finite cutoff."}, "structure": {"cell": {"a": 4.007, "c": 17.367}, "sites": [["Cu", "2c", "1/3", "2/3", 0.25], ["Cu", "4f", "1/3", "2/3", 0.6077], ["Se", "2d", "1/3", "2/3", 0.75], ["Se", "4e", 0, 0, 0.07]], "relaxed_in": "optB86b-vdW", "starting_structure": "a calculated one from the Materials Project", "before_relaxation": {"space_group": "P6_3/mmc", "cell": {"a": 4.021, "c": 17.485}, "sites": [["Cu", "2c", "1/3", "2/3", 0.25], ["Cu", "4f", "1/3", "2/3", 0.6077], ["Se", "2d", "1/3", "2/3", 0.75], ["Se", "4e", 0, 0, 0.0695]]}}, "values": {"volume_Å3_per_atom": 20.13, "density_g_per_cm3": 5.88, "formation_energy_eV_per_atom": -0.097, "band_gap_eV": 0.0, "magnetic_order": "none"}, "notes_on_the_results": {"notes": ["Relaxed CuSe: space group P6_3/mmc, 12 atoms in the primitive cell, 20.13 Å³ per atom, 5.88 g/cm³", "Neighbours: Cu1 has 3 Se at 2.31 Å [CuSe₃ trigonal plane]. Cu2 has 4 Se (3 at 2.40 and 1 at 2.47 Å) [CuSe₄ tetrahedron, angles 106 to 113°]. Se1 has 5 Cu (3 at 2.31 and 2 at 2.47 Å). Se2 has 3 Cu at 2.40 Å and 1 Se at 2.43 Å. The shortest Cu–Cu distance is 3.39 Å.", "Formation energy: −0.097 eV per atom, from fcc Cu (space group Fm-3m) and trigonal Se (space group P3_121).", "Magnetism: no moments. No lower state came from starting with parallel spins.", "Band gap (optB86b-vdW): none, so it is a metal. The density of states at the Fermi level, averaged over about 0.1 eV, is 0.31 per eV per atom."]}, "run_times": {"this_calculation": ["VASP, optB86b-vdW single point, 4 runs (12 atoms): from 43 s (128 k-points, light settings) to 2.1 min (300 k-points) on 16 vCPUs (Intel Xeon), summing to 5.6 min.", "The learned potential PET-OMat, finite-difference Hessian to precondition DFT's relaxation, 2 runs (12 atoms): 9 to 11 s each on 4 vCPUs.", "VASP, optB86b-vdW relaxation, 2 runs (12 atoms, 3 steps): 2.5 min (128 k-points) and 4.4 min (300 k-points) on 16 vCPUs (AMD EPYC).", "VASP, optB86b-vdW single point with band energies (12 atoms, 300 k-points, bands at 66 k-points): 2.0 min on 16 vCPUs (AMD EPYC).", "Together these used 3.9 vCPU-hours."]}}